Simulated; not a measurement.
{"formula": "HgCd3Te4", "space_group": "P-43m", "property": "barrier to an ion's migration", "of": {"ion": "Cd", "charge": 2, "mechanism": "vacancy", "path": "the easiest"}, "method": {"name": "r²SCAN+rVV10 in a supercell, on paths from nudged elastic bands in the learned potential PET-MAD", "program": "The DFT code, with UPET 0.3.1 and ASE 3.30 for the paths", "known_error": "For doubly charged ions in crystals without moments we have compared only four barriers with measurements, which plain r²SCAN missed by 0.1 to 0.3 eV, three of them too low."}, "notes": ["The barrier is the least energy, above the lowest form of one isolated vacancy, at which the hops that were found join into an endless path. The energy to make the vacancy, its binding to other defects, and zero-point motion are left out.", "The supercell has 64 atoms and repeats every 13.0 Å, with the crystal's lattice held. The vacancy is made by removing Cd²⁺, against a uniform background charge, so no polaron goes with it.", "The potential's own values, the neighbours at the saddle and the size corrections come from structures that the learned potential PET-MAD relaxed and DFT didn't. The potential was trained on r²SCAN, and has no notion of charge.", "Each energy has its own size correction, for the strain between the defect and its periodic copies, which the potential finds in a cell of 256 atoms. By a sum over point charges, the charge's interaction with its copies makes the barrier too high by about 0.5 eV divided by the static permittivity, which wasn't calculated.", "Fixed settings of the search for hops, unless a run says otherwise: BFGS relaxes the defect's forms to 0.015 eV/Å or for 150 steps, whichever comes first. A band starts with 5 to 9 images between its ends, and has springs of 1 eV/Å² and the improved tangent. FIRE moves it to 0.3 eV/Å or for 25 steps, and then, with its top image climbing and looser limits for the others, to 0.04 eV/Å or for 80 steps. A band that passes a resting place is split there. A top image that hasn't settled is then moved on its own, by BFGS. A hop is given up if its ends relax to other places, if over 0.12 eV/Å is left on its top image, or if an atom jumps over 2.2 Å between images. In a larger cell BFGS relaxes each form and saddle to 0.01 eV/Å or for 110 steps, with a saddle kept from moving along its band. Any band still running 120 minutes into the search is stopped, and so is any relaxation at 180 minutes.", "Fixed settings of DFT's correction of a hop: it takes up to 10 quasi-Newton steps, which start from the potential's force constants and move no atom over 0.2 Å. They end once the next is predicted to change the energy by under 0.02 eV, or 0.06 after the last that is allowed, and that change is added. A saddle whose first forces reach 0.15 eV/Å (rms) is also tested by a step off it, if any step is left.", "The values leave out spin–orbit coupling.", "The remaining notes are on the crystal's structure and ground state.", "The ground state's two gaps alone don't show whether spin–orbit coupling has inverted the bands.", "Without spin–orbit coupling, a narrow gap in r²SCAN+rVV10 of a compound of Sb, Te, Hg or Tl can be too wide as well as too narrow.", "With spin–orbit coupling a gap in r²SCAN+rVV10 is usually too narrow, unless the bands are inverted, so it needn't be nearer the real one than the gap without."], "caution": "Some of these results are doubtful; see the notes after them.", "values": {"barrier_eV": 1.02, "path_crosses_the_crystal": "in all three directions", "hops_calculated_in_DFT": [{"between": "two Cd sites", "length_Å": 4.61, "direction": "along ⟨110⟩", "saddle_above_the_lowest_form_eV": 1.02}], "neighbours_of_the_moving_ion": {"at_the_limiting_saddle": "5 Te at 2.73 to 3.11 Å and 1 Hg at 3.59 Å", "nearest_other_atom_there": "Cd at 3.62 Å", "nearest_Te_there_had_they_not_moved": "2.40 to 3.37 Å", "nearest_Te_when_it_is_on_its_lattice_site": "4 at 2.82 Å"}, "size_correction_in_the_barrier_eV": -0.01, "by_the_learned_potential_alone": {"barrier_eV": 1.06, "energies_along_the_limiting_hop_without_size_correction_eV": [0.0, 0.09, 0.3, 0.61, 0.95, 1.07, 0.94, 0.61, 0.33, 0.11, 0.0], "limiting_hop_bows_by_Å": 0.9}}, "structure": {"cell": {"a": 6.519}, "sites": [["Hg", "1a", 0, 0, 0], ["Cd", "3c", 0, 0.5, 0.5], ["Te", "4e", 0.2506, 0.2506, 0.2506]], "relaxed_in": "r²SCAN+rVV10", "starting_structure": "an ordered model of a disordered alloy, made by putting other elements into a structure from the Materials Project or the Crystallography Open Database and relaxing it with the learned potential PET-OMat"}, "ground_state": {"method": "r²SCAN+rVV10", "program": "dft", "energy_above_hull_meV_per_atom": 4, "magnetic_order": "none"}, "notes_on_the_results": {"notes": ["For the vacancy and the saddle, DFT's energy is that of a structure which the potential relaxed and DFT didn't, since DFT's forces on it were already small.", "On the potential's vacancy and saddle, r²SCAN+rVV10 found forces of 0.04 eV/Å (rms), so small that the energy to be gained by relaxing was only estimated.", "In the supercell the potential has 1.07 eV for the saddle that limits its own easiest path, and on the same structures, with no atom moved, a second potential, PET-OMat, has 1.02 eV.", "The search follows a limited number of forms and hops, and can miss a lower path. Of 3 candidate hops, 2 were followed to a saddle."]}, "run_times": {"this_property": ["The learned potential PET-MAD, relaxations and nudged elastic bands for a vacancy's hops (63 atoms, at least 2 paths, minima and saddles relaxed again with 255 atoms): 2.0 min on 16 vCPUs (AMD EPYC).", "The learned potential PET-MAD, finite-difference Hessian to precondition DFT's steps, 2 runs (63 atoms): 45 to 47 s each on 4 vCPUs (AMD EPYC).", "r²SCAN+rVV10 single point, 2 runs (63 atoms, 4 k-points, charged cell): 29 to 30 s each on 16 vCPUs (AMD EPYC).", "Together these used 54 vCPU-minutes."]}}